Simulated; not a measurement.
{"formula": "LiNpBe2H8", "space_group": "P-3m1", "property": "magnetic ordering temperature, exchange couplings and magnons", "method": {"name": "r²SCAN fit to collinear orders' energies, with a classical Monte Carlo", "program": "The DFT code and UppASD 6.0.2", "known_error": "Our tests had too few crystals with such spins to give its error."}, "notes": ["These values belong to the calculated collinear order, which may well not be the real one, and another order would have others.", "The couplings are from the energies of collinear orders, with the relaxed crystal held. 6 runs were made, in cells of up to 24 atoms. The k-meshes have 45 to 50 points.", "The Curie–Weiss temperature is much rougher than an ordering temperature, and can have the wrong sign where couplings compete.", "With the same couplings, quantum spins S would have mean-field and Curie–Weiss temperatures (S + 1)/S times as large as these classical ones.", "The remaining notes are on the crystal's structure and ground state.", "A partly filled 5f shell has several states in r²SCAN, and a calculation can end in one that is up to 0.1 eV per atom above the lowest, with another gap and another ranking of the magnetic orders.", "The ground state's moments on neptunium are the spins alone, without the orbital moments that spin–orbit coupling brings. The real moments on neptunium, and their order, may be quite different, or they may vanish.", "r²SCAN puts the filled 5f levels of neptunium too high and the empty ones too low, so the real gap may be much wider than r²SCAN's.", "With spin–orbit coupling a gap in r²SCAN is usually too narrow, so it needn't be nearer the real one than the gap without.", "r²SCAN can choose the wrong magnetic order, or give one to a crystal that really has none."], "caution": "Some of these results are doubtful; see the notes after them.", "values": {"curie_temperature_K": null}, "structure": {"cell": {"a": 4.519, "c": 6.541}, "sites": [["Li", "1a", 0, 0, 0], ["Np", "1b", 0, 0, 0.5], ["Be", "2d", "1/3", "2/3", 0.2697], ["H", "2d", "1/3", "2/3", 0.4994], ["H", "6i", 0.1607, 0.8393, 0.2145]], "relaxed_in": "r²SCAN", "starting_structure": "a calculated one from the Alexandria database"}, "ground_state": {"method": "r²SCAN", "program": "dft", "energy_above_hull_meV_per_atom": 12, "magnetic_order": "ferromagnetic", "kind_of_order_is_decided_in_this_method": false}, "notes_on_the_results": {"notes": ["Because of the f moments of Np, none of the figures below is given as a value.", "They are fitted to E = −Σ J e·e over pairs of unit vectors, so a positive J favours parallel spins. There are 3 couplings, out to 8.0 Å, which take in those of longer bonds. The fit has no separate term for one bond within that reach, at 7.83 Å, so its coupling is either missing or taken in by others. They have as many terms as there are energies, so nothing tests the fit. The spins are Np 4.0 μB, by the orders' net moments. Spin–orbit coupling is left out, and the functional describes the f moments of Np badly, so what follows may be far from the truth.", "The chief couplings in meV, each with the first atom's number of such neighbours: Np–Np +1.64 (6 at 4.52 Å), −0.05 (2 at 6.54 Å), 0.00 (12 at 7.95 Å).", "All of one atom's couplings add up to: Np +9.75 meV.", "Cooled in UppASD, the model ends in another collinear order, 0.09 meV per spin below this order. That gain is 1.8% of the cooled state's energy. In that state the Np–Np pairs at 6.54 Å that are parallel in this order have a mean cosine of −1.00, and the Np–Np pairs at 7.95 Å that are parallel in this order have a mean cosine of −1.00.", "In a classical Monte Carlo (UppASD) the cooled state orders at 22 K, against 38 K in mean field. That state isn't the collinear order that was calculated. In one direction its order has next to no stiffness, since its layers or chains are hardly coupled or since couplings cancel, and a lone layer or chain of such spins never quite orders. So the Monte Carlo's figure is only an estimate: the temperature at which the order spreads across the finite sample that was simulated, or across one of its layers. Whether and where the real crystal orders would depend on its anisotropy and on quantum fluctuations, which are left out. The Curie–Weiss temperature is +38 K for these classical spins.", "The remaining notes are on the crystal's structure and ground state.", "The magnetic order is undecided, since the lowest states are too close to rank with confidence.", "The gap depends on the order: in r²SCAN and on the same k-points, another state, with opposed spins and no net moment, has a gap that is 0.07 eV wider."]}, "run_times": {"this_property": ["r²SCAN single point, 4 runs (24 atoms, spin-polarised): from 19 s (50 k-points) to 47 s (45 k-points) on 4 vCPUs (Intel Xeon), summing to 2.0 min.", "r²SCAN single point, 2 runs (24 atoms, 48 k-points, spin-polarised): 7 to 15 s each on 16 vCPUs (Intel Xeon).", "UppASD, classical Heisenberg Monte Carlo temperature scan with the model's ground state (1 spin and 10 couplings per cell, supercells of some thousands of spins): 43 s on 16 vCPUs (AMD EPYC).", "Together these used 25 vCPU-minutes."]}}